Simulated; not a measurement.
{"formula": "Ag4AuGa3", "space_group": "I4/mmm", "property": "electric field gradients and quadrupole couplings", "method": {"name": "r²SCAN", "program": "dft", "known_error": "These runs use's own PAW data, which differ from the ground state's."}, "notes": ["The gradients are for atoms at rest. Vzz is the tensor's principal value of largest size. A coupling is the size of eQVzz/h, for the isotope's tabulated quadrupole moment Q (Stone, IAEA, INDC(NDS)-0833, 2021). A site's number counts its element's sites in the structure's order.", "Spin–orbit coupling is left out, which can move the gradients at and beside Au. In our tests it moved some heavy elements' by next to nothing, and Bi's in Bi₂Se₃ by over half."], "caution": "Some of these results are doubtful; see the notes after them.", "values": {"sites": {"Ag": {"Vzz_1e21_V_per_m2": 1.37, "asymmetry": 0.9}, "Au": {"Vzz_1e21_V_per_m2": -7.37, "asymmetry": 0.0, "Vzz_axis": "along c", "isotope": "197Au", "quadrupole_coupling_size_MHz": 97.5, "highest_NQR_line_MHz": 48.8}, "Ga1": {"Vzz_1e21_V_per_m2": 1.33, "asymmetry": 0.0, "isotope": "69Ga", "quadrupole_coupling_size_MHz": 5.51, "highest_NQR_line_MHz": 2.76}, "Ga2": {"Vzz_1e21_V_per_m2": -1.05, "asymmetry": 0.0, "isotope": "69Ga", "quadrupole_coupling_size_MHz": 4.35, "highest_NQR_line_MHz": 2.18}}}, "structure": {"cell": {"a": 4.012, "c": 16.86}, "sites": [["Ag", "8g", 0, 0.5, 0.1278], ["Au", "2a", 0, 0, 0], ["Ga", "2b", 0, 0, 0.5], ["Ga", "4e", 0, 0, 0.2495]], "relaxed_in": "r²SCAN", "starting_structure": "a calculated one from the Alexandria database"}, "ground_state": {"method": "r²SCAN", "program": "dft", "energy_above_hull_meV_per_atom": 107, "magnetic_order": "none"}, "notes_on_the_results": {"notes": ["By Löwdin's projections in the DFT code, Au's d orbitals hold 9.69 electrons, and dxy + dx²−y² − (dxz + dyz)/2 − dz² is −0.06, with z along the axis of Vzz. These counts move charge from anions to cations, so they compare only between sites with like neighbours, and to about 0.03 electron. A positive imbalance makes Vzz more positive, but uneven p orbitals, which aren't counted, often outweigh it.", "The gradient at Au is less sure than the known error says. Those of linear gold(I) were 11 to 38% too small, and those of square-planar gold(III) up to 1.9 mm/s off, most of all where the measured one is near zero.", "At Ag, Ga1 and Ga2, a coarser mesh of k-points may change the gradient by up to a quarter, or by 0.04 × 10²¹ V/m² where it is small.", "Where the asymmetry is near 1, Vzz's sign and axis say little."]}, "run_times": {"this_property": ["r²SCAN single point with electric field gradients (8 atoms, 3,087 k-points): 1.8 min on 4 vCPUs (Intel Xeon).", "r²SCAN single point with electric field gradients on a coarser k-mesh as a check (8 atoms, 1,600 k-points): 18 s on 4 vCPUs (Intel Xeon).", "r²SCAN single point (8 atoms, 675 k-points): 45 s on 4 vCPUs (Intel Xeon).", "Together these used 12 vCPU-minutes."]}}